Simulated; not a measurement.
{"formula": "Ni2RuPtAl4", "space_group": "R-3m", "property": "Bader charges", "method": {"name": "r²SCAN, with Bader's analysis of the density", "program": "our DFT code", "known_error": "In our tests on over 100 crystals, our DFT code's and VASP's mean charges of an element differed by 0.01 e in the median, and by about 0.3 e at most, in perchlorates, where our DFT code's match a calculation with all the electrons."}, "notes": ["A Bader charge is not an oxidation state: in a salt it's usually smaller, and in an alloy it also counts how the atoms share the space.", "Our own script averages the atoms' charges, and gives any maximum of the density on a bond between two like atoms of a non-metal or metalloid to those atoms.", "Electrons between the atoms, as in an electride, count as an atom's unless the density has a maximum there.", "The values leave out spin–orbit coupling."], "caution": "The crystal's structure or ground state is in some doubt; see the notes after the results.", "values": {"mean_charges_e": {"Ni": -1.01, "Ru": -3.03, "Pt": -3.05, "Al": 2.03}, "mean_basin_volumes_Å3": {"Ni": 15.1, "Ru": 25.0, "Pt": 26.6, "Al": 5.3}}, "structure": {"cell": {"a": 4.162, "c": 20.613}, "sites": [["Ni", "6c", 0, 0, 0.2525], ["Ru", "3a", 0, 0, 0], ["Pt", "3b", 0, 0, 0.5], ["Al", "6c", 0, 0, 0.1225], ["Al", "6c", 0, 0, 0.3737]], "relaxed_in": "r²SCAN", "starting_structure": "a calculated one from the Alexandria database"}, "ground_state": {"method": "r²SCAN", "program": "our DFT code", "energy_above_hull_meV_per_atom": 70, "magnetic_order": "none", "kind_of_order_is_decided_in_this_method": false}, "notes_on_the_results": {"notes": ["The remaining notes are on the crystal's structure and ground state.", "The magnetic order is undecided, since the lowest states are too close to rank with confidence."]}, "run_times": {"this_property": ["Our DFT code, r²SCAN single point with Bader charges (8 atoms, 864 k-points): 40 s on 4 vCPUs (Intel Xeon)."]}}